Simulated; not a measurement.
{"defect": "a dangling bond on O, backed by three Hf", "passivant": "F in place of the O", "place": "1.5 Å into the amorphous HfO₂ from interface 2, monolayer MoS₂ over amorphous HfO₂", "stack": "amorphous HfO₂ on monolayer MoS₂", "series": ["one dangling bond's passivants (at H196, a dangling bond on O, backed by three Hf) in a stack of amorphous HfO₂ on monolayer MoS₂, by the passivant", "F in place of the O on the dangling bonds in a stack of amorphous HfO₂ on monolayer MoS₂", "F in place of the X (X is the site's own atom), at the dangling bond that H196 leaves in a stack of amorphous HfO₂ on monolayer MoS₂, and in stacks of the same bonding, by the sheet's metal"], "model": "The clean cell has 198 atoms and is 12.7 × 11.0 Å in the plane. It repeats 6 Å of monolayer MoS₂ and 13 Å of amorphous HfO₂, with no vacuum. The periodic stack alternates unstrained monolayer MoS₂ with amorphous HfO₂, whose outermost O atoms are 11 Å apart, across van der Waals gaps. One S atom has a weak bond of 2.9 Å to an exposed Hf. The oxide's faces have 2.9 hydroxyl groups per nm². The oxide was melted and quenched alone, between flat walls, on the learned potential NEP89, and then annealed on the learned potential PET-MAD, while a restraint kept the film from polarising along the normal. This one was chosen from 8 that r²SCAN+rVV10 relaxed, by their energies, gaps, built-in fields and odd coordinations. r²SCAN+rVV10 aged it by keeping whichever of 252 local disturbances lowered it without ordering the glass further, and relaxed its atoms and its period. It is one model of many possible local structures.", "method": "Plane-wave PAW DFT in our DFT code, with waves that fade out about a cutoff of 510 eV and end at 561, the one k-point (¼, ¼, ¼) and 0.01 eV of Gaussian smearing. The meta-GGA r²SCAN and the screened hybrid HSE06 each relaxed all the atoms, at a fixed lattice. In this stack r²SCAN has rVV10 and HSE06 has D3(BJ), and the others have no dispersion. In the model that corrects for periodic images, the sheet has its bulk crystal's permittivities over one layer's spacing, and a further 0.6 Å of vacuum, with smoothed edges, parts it from the insulator on each side. That width was fitted to the far atoms' potentials in 58 charged states of such stacks with glasses, and in five with h-BN. The learned potential PET-MAD, which knows no charge, relaxed 10 starts of the bare defect and 12 with the passivant, and proposed their forms. Rough neutral single points, and then the relaxed states' orbitals, suggested which charges could be stable with the Fermi level between about -0.9 and 3.7 eV on HSE06's scale below. No charge past ±4 was tried, nor past ±2 in a cell that differs from the clean one only by an O atom or an added H. r²SCAN relaxed the likeliest forms, and any that were built by rule, with the charge +1, 0 or −1 when bare and 0 with the passivant. HSE06 relaxed the lowest of them, and further starts. Each charge's lowest state was then solved again with a free spin and a search for lower electronic states. A charge counts only if it stays at the defect, and its periodic images are removed by this study's own solution of Komsa and Pasquarello's model for layered dielectrics. The single points are only of the charges that HSE06 holds. So small a cell can't show a shallow level. A layer's band edges are calculated apart, in the same functional on a k-mesh, and lined up by the potential at its inner atoms. They are the bulk material's, and lack a thin layer's confinement, though a monolayer's are those of the lone sheet. A crystal's have r²SCAN's shift from spin–orbit coupling, which nothing else has, and a glass's lie in the tails of its bands. No energy has vibrations or temperature.", "known_errors": "Against 10 measured activation energies of H₂'s reaction with dangling bonds and of the H's loss, with zero-point terms, HSE06 was 0.35 eV off on average (16% of their size). That missed our marks, but beat predicting no change between like cases. The others' mean misses were: HISS 0.36 eV (17%), r²SCAN 0.39 eV (18%). At the Si and Ge of a channel, its barriers counted from H₂ in the gas were on average 0.33 eV too low (21%), and its energies to free an H atom 0.48 eV too high (18%). Some of the measured barriers count from H₂ dissolved in the oxide, which could move that first error by 0.1 eV (6%) either way. Those are all in Si, SiGe, SiC or SiO₂, and no other material's, passivant's or step's energy was checked. r²SCAN's anharmonic X–H stretches were on average 2.6% from 12 measured ones, some of them on free surfaces. That failed our check, as it did no better between like cases than predicting no change. Against 10 measured levels of dangling bonds at Si and SiC under SiO₂, HSE06 was 0.58 eV off on average (28% of the gap). That failed our check, as it did no better between like cases than predicting no change. On Si its +1/0 levels were on average 0.31 eV too low (28%), and its 0/−1 levels 0.13 eV too high (12%). On SiC those of a C adatom over a second-layer C, which may not be the measured centre, were 2.01 eV too high (62%). Against 46 measured levels of main-group defects in bulk crystals, placed in the middle of such stacks' channels, HSE06 gave a value for 43, and was 0.13 eV off on average (7% of the gap). That missed our marks, but beat predicting no change between like cases. Against 24 measured levels of transition metals placed likewise, HSE06 was 0.18 eV off on average (13% of the gap). That passed our check. Against 9 measured levels in insulators, which are less surely assigned, HSE06 gave a value for 7, and was 0.54 eV off on average (8% of the insulator's calculated gap), mostly too low. That missed our marks, but beat predicting no change between like cases. Against 36 measured valence offsets at insulators, HSE06 was 0.73 eV off on average (36% of their size), mostly too low. That missed our marks, but beat predicting no change between like cases. HSE06's isotropic hyperfine couplings were a median of 22% from 9 measured ones. That missed our marks, but beat predicting no change between like cases. A 4×4 k-mesh moved r²SCAN's formation energies of seven defects by up to 0.03 eV (about 1%) in a stack on Si that is 12 Å wide, and a Si vacancy's by 0.18 eV (about 5%) in one of 11 Å. The search for forms had one round unless the method says two, and it can miss a lower one, above all in a glass. After one round, a harder search put some charge over 0.1 eV lower in r²SCAN in 18 of 70 random defects, by 0.55 eV on average (19% of those formation energies) and up to 1.3. After two, a third round did so in 8 of 50 others, by 0.47 eV on average (23% of those formation energies) and up to 1.0. A state with fewer than two unpaired electrons had our DFT code's light search for lower electronic states, and its standard one lowered none of 180 such states. In 139 defects, VASP's r²SCAN levels on the same structures differed by 0.02 eV on average (0.8% of the first layer's HSE06 gap). In 73 cases drawn at random, a wider search from another seed found a passivated form over 0.1 eV lower in r²SCAN for 21, by up to 3.44 eV (74% of its binding energy). In 69 cases, VASP's r²SCAN binding energy on the same structures differed by 0.03 eV on average (0.5%).", "notes": ["Where a charge has rebonded, that goes into its binding and reaction energies too.", "Bare: In HSE06's charge +1 every held start rebonded, so that the defect left the site at which it was made, or spread into the glass. A level to a charge that stayed includes that rearrangement, which needn't be undone when the carrier returns.", "Bare: The defect may have further levels in its own layer's wider gap, since a charge whose orbital lies in the bands of monolayer MoS₂ can't be kept on it here.", "With the passivant: No other charge was run, as no form had an orbital at the defect that could take one in that range. This cell can't show a shallow level.", "With the passivant: The defect may have further levels in its own layer's wider gap, since a charge whose orbital lies in the bands of monolayer MoS₂ can't be kept on it here."], "conventions": "Edges, levels and orbitals count from each functional's own valence edge of monolayer MoS₂, where that layer comes nearest to the bare defect. A built-in field makes that edge vary with depth, which moves any energy that changes the charge. A binding energy is what it takes to remove the passivant, and a reaction energy is negative where passivation gives energy off. An energy at an edge or at mid-gap has the Fermi level there in monolayer MoS₂, and each defect in its lowest held charge. Atoms keep their numbers in the clean stack, added ones follow those, and z runs across the layers. Each near atom is at its periodic image nearest the defect, so a bond may cross the cell's edge. An IAO charge is an atom's charge in our DFT code's intrinsic atomic orbitals.", "band_edges_eV": {"HSE06": {"monolayer MoS₂": {"valence": 0.0, "conduction": 2.12}, "amorphous HfO₂": {"valence": -0.9, "conduction": 4.65}}, "HISS": {"monolayer MoS₂": {"valence": 0.0, "conduction": 2.14}, "amorphous HfO₂": {"valence": -1.32, "conduction": 5.03}}, "TASK": {"monolayer MoS₂": {"valence": 0.0, "conduction": 1.76}, "amorphous HfO₂": {"valence": -0.41, "conduction": 4.91}}, "r²SCAN": {"monolayer MoS₂": {"valence": 0.0, "conduction": 1.73}, "amorphous HfO₂": {"valence": -0.49, "conduction": 3.92}}}, "reaction_energy_at_mid-gap_eV": {"exchanging atoms with F₂ molecules and O₂ molecules": {"HSE06": -2.9, "HISS": -3.16, "r²SCAN": -2.69}}, "effect on the gap of monolayer MoS₂": {"bare, it has a deep level in the gap, with a charge that has rebonded; with the passivant, it is neutral across the gap": ["HSE06", "HISS", "r²SCAN"]}, "lowest_held_charges_as_the_Fermi_level_rises_through_that_gap": {"bare": {"HSE06": ["+1", "−1"], "HISS": ["+1", "−1"], "TASK": ["+1", "−1"], "r²SCAN": ["+1", "−1"]}, "passivated": {"HSE06": ["0"], "HISS": ["0"], "r²SCAN": ["0"]}}, "charge_transition_levels_eV": {"bare": {"+1/0, which are never the lowest together in HSE06": {"HSE06": 0.82, "HISS": 0.91, "TASK": 0.35, "r²SCAN": 0.23}, "+1/−1": {"HSE06": 0.59, "HISS": 0.66, "TASK": 0.24, "r²SCAN": 0.17}, "0/−1, which are never the lowest together in HSE06": {"HSE06": 0.37, "HISS": 0.4, "TASK": 0.12, "r²SCAN": 0.11}}, "passivated": "No deep level was found."}, "agreement_of_the_functionals": {"all_give_the_reaction_with_the_elements_one_sign": true, "all_give_one_effect_on_the_gap": true}, "bare_at_mid-gap_in_HSE06": [{"charge": "−1", "net_spin_moment_mu_B": 0, "atoms": [{"atom": "O189", "bonds_angstrom": {"Hf81": 2.069, "Hf82": 2.149, "Hf49": 2.237}, "bond_angles_degrees": [90.1, 100.3, 106.1], "iao_charge": -0.82, "iao_charge_in_the_clean_stack": -0.79}], "largest_move_of_a_host_atom_angstrom": {"within 5 Å": 0.24, "beyond": 0.11}, "localised_orbitals": [{"eV": -0.6, "spin": "both", "filling": 1.0, "share_on_the_near_atoms": 0.61, "largest_shares": {"O189": 0.24, "O131": 0.18, "O136": 0.07, "O146": 0.05}}], "included_correction_for_periodic_images_eV": 0.05}], "passivated_in_HSE06": [{"charge": "0", "net_spin_moment_mu_B": 0, "atoms": [{"atom": "F199", "bonds_angstrom": {"Hf81": 2.11, "Hf82": 2.22}, "bond_angles_degrees": [89.6], "iao_charge": -0.52}], "new_bonds_angstrom": {"Hf81–F199": 2.11, "Hf82–F199": 2.22}, "largest_move_of_a_host_atom_angstrom": {"within 5 Å": 0.18, "beyond": 0.06}, "included_correction_for_periodic_images_eV": -0.01, "near_atoms_angstrom": {"F199": [0.0, 0.0, 0.0], "Hf81": [0.93, -1.38, -1.3], "Hf82": [1.01, 1.67, -1.07], "O136": [2.42, -0.04, -0.54], "O131": [-1.2, 1.9, -1.16], "O142": [0.71, 0.2, -2.54], "O96": [-1.44, -1.5, -1.9], "O97": [-0.11, -2.87, -0.25], "S47": [-0.13, 1.18, 2.66], "Hf49": [-2.31, 0.42, -1.93], "S44": [1.47, -1.61, 2.65], "S37": [-1.72, -1.59, 2.65], "H198": [0.28, -3.64, 0.17], "O125": [0.45, 3.75, -0.26], "O109": [-3.7, 0.94, -0.34], "H195": [-3.47, -1.64, 0.6], "O147": [2.7, -2.02, -1.97]}}], "run_times": ["r²SCAN relaxation in our DFT code, 6 runs (197 to 198 atoms): 98 to 361 s each on 16 vCPUs (AMD EPYC).", "search of the defect's forms with the learned potential PET-MAD, 2 runs (197 atoms): 96 to 156 s each on 16 vCPUs (AMD EPYC).", "r²SCAN single point with a search for lower states in our DFT code, 4 runs (197 to 198 atoms): 205 to 454 s each on 16 vCPUs (AMD EPYC).", "r²SCAN rough single points on the proposed forms in our DFT code, 3 runs (197 atoms): 57 to 269 s each on 16 vCPUs (AMD EPYC, Intel Xeon).", "HSE06 relaxation in our DFT code (198 atoms): 648 s on 16 vCPUs (AMD EPYC).", "HSE06 single point with a search for lower states in our DFT code, 4 runs (197 to 198 atoms): 53 to 67 s each on one H200.", "HSE06 relaxation in our DFT code, 3 runs (197 atoms): 21 to 33 s each on one H200.", "HISS single point with a search for lower states in our DFT code, 3 runs (197 atoms): 68 to 92 s each on one H200.", "HISS single point with a search for lower states in our DFT code, 2 runs (197 to 198 atoms): 82 to 92 s each on one H100.", "TASK single point with a search for lower states in our DFT code, 4 runs (197 to 198 atoms): 255 to 525 s each on 16 vCPUs (AMD EPYC).", "r²SCAN relaxation in our DFT code, 3 runs (197 atoms): 14 to 19 s each on one H100.", "r²SCAN single point with a search for lower states in our DFT code (197 atoms): 29 s on one H100.", "HSE06 relaxation in our DFT code (197 atoms): 25 s on one H100.", "HSE06 single point with a search for lower states in our DFT code (197 atoms): 57 s on one H100."]}